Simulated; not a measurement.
{"what": "The passage of one Pd atom through monolayer 1H-WSe₂ with one W vacancy.", "series": ["Metals through monolayer 1H-WSe₂ with one W vacancy (the metal changes)", "Pd through openings in monolayer 1H-WSe₂ (the opening changes)", "Pd through sheets with one metal vacancy (the sheet changes)"], "method": "Plane-wave PAW DFT in our DFT code, with a smooth cutoff about 450 eV, Gaussian smearing of 0.01 eV, a dipole correction and a search for lower electronic states at each minimum and top. Structures, and every value that names no other method, are from r²SCAN+rVV10 on Γ alone, at its own lattice constant. The values of HSE06+rVV10, rev-vdW-DF2, RPBE are single points at those structures, and not their own minima or saddles. HSE06's rVV10 has our DFT code's own fitted damping. RPBE has no dispersion. VASP 6.6.1 repeated r²SCAN+rVV10's single points with its own PAW datasets, at 600 eV. Each value under energies includes the change that r²SCAN+rVV10 gave on a Γ-centred 3×3 k-mesh. The periodic cell is neutral, with one guest, and the sheet free-standing, with no substrate, metal film or field. Energies are static, with no zero-point or thermal terms, and with collinear spin and no spin–orbit coupling.", "search": "The learned potential PET-MAD-S 1.6 proposed the structures: it dropped the atom on up to ten spots of each face (or of one, where they're alike) and put it at 16 random places in the sheet, all within 2.5 Å of the defect's middle, and relaxed 3 ways through, of which 1 had its minima relaxed in DFT. The minima and tops given here were then relaxed in r²SCAN+rVV10, with every atom free and the cell fixed, the tops by a climbing elastic band. The atom was also dropped into the widest channel in r²SCAN+rVV10 itself. The path is the lowest over all those hops, which may be joined through copies by symmetry. Hops that looked far lower than the highest weren't climbed. No path was tried on which the atom stays behind in place of one of the sheet's, so a lower route may exist.", "lab_check": "The barriers are unchecked, as we found no measured one for a metal's passage through a known opening. Against related measurements, mostly on supported sheets or bulk crystals, r²SCAN+rVV10 missed two of our marks. Taking a top under the free atom's energy plus 0.3 eV as passable, it gave 4 of 5 reported outcomes (3 of them inferred with DFT's help), but not the only one that was blocked, Au at bilayer silica. For K on graphene it gave a binding 46% (0.46 eV) stronger, and a height just over 7% lower, than those on graphite, against marks of 25% and 7%. It met our marks on 6 bond lengths in graphene's holes (1.2% off on average; 4 are EXAFS fits of N-doped carbon powders) and on adatoms' sites and magnetism (5 of 6 right, but not Co's site).", "known_errors": "The search can miss a lower path or minimum. A second one, with other random starts and twice the effort, moved 5 of 58 random cases' barriers by over 0.1 eV: one down by 0.4 eV (53%), and four up by 8 to 14%. Another learned potential led DFT to a barrier over 0.1 eV lower in 2 of 27 (by 4 to 5%), and to such a deeper minimum in 1 of 28 (by 7% of its binding). Cells about twice as large moved 10 barriers by 0.05 eV on average (1.5% of their mean, but 45% of the smallest), and their binding energies by up to 7%, though the cases that depend most on the k-mesh weren't among them. In 4 cases VASP, on the same structures, differed by up to 0.02 eV in the barrier (at most 8%) and up to 0.13 eV in the binding energy (29% of that one).", "definitions": "A minimum counts if the guest has pulled none of the sheet's atoms from its place and lies within 3.3 Å of the defect's axis, or else only where no other was found. A landing is the lowest such one that an atom dropped from that side relaxed into, which can lie within the sheet, or at which the proposed paths stopped at over 2.2 Å from the middle on that side, if the way from there has the same top. A barrier is the path's top over that landing, so it leaves out the energy to get away again afterwards. The binding energy is the free atom's and the empty sheet's, less that of the deepest minimum that counts, which needn't lie on the path. A height is over the sheet's middle plane, as that lies about the atom. The solid metal is fcc Pd.", "empty_sheet": {"cell": "W26Se54", "unstrained_lattice_constant_A": 3.299, "faces_are_alike": false, "widest_straight_channel_radius_to_the_nuclei_A": 1.87, "cell_moment_muB": {"r²SCAN+rVV10": 0.0, "HSE06+rVV10": 0.0, "rev-vdW-DF2": 0.0, "RPBE": 0.0, "r²SCAN+rVV10 in VASP": 0.0}, "highest_filled_and_lowest_empty_level_from_the_upper_vacuum_eV": {"r²SCAN+rVV10": [-5.15, -4.73], "HSE06+rVV10": [-5.41, -4.64]}, "about": "This is the lowest form that was found from starts near the plain cut. One whose atoms have hopped to other sites could be lower.", "largest_move_as_the_opening_relaxed_A": 0.28}, "free_atom_moment_muB": {"r²SCAN+rVV10": 0.0, "HSE06+rVV10": 0.0, "rev-vdW-DF2": 0.0, "RPBE": 0.0, "r²SCAN+rVV10 in VASP": 0.0}, "outcome": "In r²SCAN+rVV10 the opening holds the atom 4.1 eV more tightly than the perfect sheet does, so getting away costs more than passing.", "energies": {"barrier_from_above_eV": {"r²SCAN+rVV10": 0.04, "HSE06+rVV10": 0.04, "rev-vdW-DF2": 0.04, "RPBE": 0.04, "r²SCAN+rVV10 in VASP": 0.04}, "barrier_from_below_eV": {"r²SCAN+rVV10": 0.04, "HSE06+rVV10": 0.04, "rev-vdW-DF2": 0.05, "RPBE": 0.04, "r²SCAN+rVV10 in VASP": 0.04}, "binding_energy_eV": {"r²SCAN+rVV10": 6.35, "HSE06+rVV10": 6.17, "rev-vdW-DF2": 5.7, "RPBE": 4.59, "r²SCAN+rVV10 in VASP": 6.31}, "top_over_the_free_atom_eV": {"r²SCAN+rVV10": -6.31, "HSE06+rVV10": -6.13, "rev-vdW-DF2": -5.66, "RPBE": -4.55, "r²SCAN+rVV10 in VASP": -6.27}, "deepest_minimum_over_the_solid_metal_eV": {"r²SCAN+rVV10": -1.91}, "top_over_the_solid_metal_eV": {"r²SCAN+rVV10": -1.87}, "deepest_minimum_over_an_adatom_on_the_perfect_sheet_eV": {"r²SCAN+rVV10": -4.1, "HSE06+rVV10": -4.29, "rev-vdW-DF2": -3.74, "RPBE": -3.43}, "top_over_an_adatom_on_the_perfect_sheet_eV": {"r²SCAN+rVV10": -4.05, "HSE06+rVV10": -4.24, "rev-vdW-DF2": -3.7, "RPBE": -3.39}}, "agreement": {"barrier_from_above": "The 4 functionals span 0.00 eV, and agree on the sign.", "binding_energy": "The 4 functionals span 1.76 eV (28% of r²SCAN+rVV10's value), and agree on the sign.", "top_over_the_free_atom": "The 4 functionals span 1.76 eV (28% of r²SCAN+rVV10's value), and agree on the sign."}, "landing_from_above": {"height_A": 0.18, "nearest_neighbours_A": {"Se": [2.43, 2.44, 2.45, 2.45, 2.72], "W": [2.88, 2.88]}, "guest_hirshfeld_moment_muB": 0.0, "guest_bader_charge_e": 0.14, "largest_move_of_a_sheet_atom_A": 0.35, "cell_moment_muB": {"r²SCAN+rVV10": 0.0, "HSE06+rVV10": 0.0, "rev-vdW-DF2": 0.0, "RPBE": 0.0, "r²SCAN+rVV10 in VASP": 0.0}, "highest_filled_and_lowest_empty_level_from_the_upper_vacuum_eV": {"r²SCAN+rVV10": [-4.95, -4.37], "HSE06+rVV10": [-5.21, -4.22]}}, "landing_from_below": {"height_A": -0.18, "nearest_neighbours_A": {"Se": [2.43, 2.44, 2.45, 2.45, 2.72], "W": [2.88, 2.88]}, "guest_hirshfeld_moment_muB": 0.0, "guest_bader_charge_e": 0.14, "largest_move_of_a_sheet_atom_A": 0.47, "cell_moment_muB": {"r²SCAN+rVV10": 0.0, "HSE06+rVV10": 0.0, "rev-vdW-DF2": 0.0, "RPBE": 0.0, "r²SCAN+rVV10 in VASP": 0.0}, "highest_filled_and_lowest_empty_level_from_the_upper_vacuum_eV": {"r²SCAN+rVV10": [-4.99, -4.41], "HSE06+rVV10": [-5.25, -4.25]}}, "top_of_the_path": {"height_A": 0.0, "nearest_neighbours_A": {"Se": [2.44, 2.44, 2.44, 2.44], "W": [2.86, 2.86]}, "guest_hirshfeld_moment_muB": 0.0, "guest_bader_charge_e": 0.15, "largest_move_of_a_sheet_atom_A": 0.34, "cell_moment_muB": {"r²SCAN+rVV10": 0.0, "HSE06+rVV10": 0.0, "rev-vdW-DF2": 0.0, "RPBE": 0.0, "r²SCAN+rVV10 in VASP": 0.0}, "highest_filled_and_lowest_empty_level_from_the_upper_vacuum_eV": {"r²SCAN+rVV10": [-4.97, -4.4], "HSE06+rVV10": [-5.24, -4.27]}, "energy_of_bending_the_sheet_alone_eV": 0.28}, "path": {"about": "From above to below, in r²SCAN+rVV10, without the finer mesh. Energies count from the landing from above, and the images' include the smearing's entropy.", "steps": [{"minimum_eV": 0.0, "height_A": 0.18, "nearest_neighbours_A": {"Se": [2.43, 2.44, 2.45, 2.45, 2.72], "W": [2.88, 2.88]}}, {"hop": "climbed", "top_eV": 0.04, "images_height_A": [0.18, 0.14, 0.11, 0.06, 0.0, -0.04, -0.09, -0.15, -0.18], "images_eV": [0.0, 0.01, 0.02, 0.03, 0.04, 0.03, 0.02, 0.0, 0.0], "images_cell_moment_muB": [0.0, 0.0, 0.0, 0.0, 0.0, 0.0, 0.0, 0.0, 0.0]}, {"minimum_eV": 0.0, "height_A": -0.18, "nearest_neighbours_A": {"Se": [2.43, 2.44, 2.45, 2.45, 2.72], "W": [2.88, 2.88]}}], "crosses_this_far_from_the_axis_A": 0.6}, "structures": {"about": "Cartesian positions in Å, from r²SCAN+rVV10, of the guest and of 24 of the sheet's atoms about its way.", "cell": [[14.846, 8.572, 0.0], [-14.846, 8.572, 0.0], [0.0, 0.0, 17.0]], "empty": ["W 3.34 -0.06 0.00", "Se 4.99 -0.98 1.66", "Se 5.00 -0.96 -1.69", "Se -3.28 1.87 1.69", "Se -3.23 1.89 -1.60", "Se 1.62 -0.92 1.52", "Se 1.77 -1.02 -1.77", "W -1.61 2.90 0.11", "Se 0.00 2.09 1.87", "Se 0.00 1.78 -1.42", "Se -1.64 4.77 -1.61", "W 1.61 2.90 0.11", "Se 3.28 1.87 1.69", "Se 3.23 1.90 -1.60", "Se 1.67 4.84 1.73", "Se 1.64 4.77 -1.61", "W -1.73 -2.85 -0.11", "Se 0.00 -3.72 1.54", "Se 0.00 -3.79 -1.74", "W 1.73 -2.85 -0.12", "Se 3.31 -3.81 1.62", "W -3.34 -0.06 0.00", "Se -1.63 -0.92 1.52", "Se -1.76 -1.02 -1.76"], "landing_from_above": ["Pd 0.53 0.31 0.22", "W 3.38 -0.07 0.08", "Se 5.03 -0.98 1.73", "Se 4.97 -0.96 -1.65", "Se -3.32 1.86 1.62", "Se -3.30 1.93 -1.69", "Se 1.80 -1.07 1.78", "Se 1.66 -0.99 -1.53", "W -1.72 2.95 0.03", "Se -0.03 2.09 1.78", "Se -0.02 1.93 -1.53", "Se -1.64 4.81 -1.67", "W 1.63 2.96 0.08", "Se 3.31 1.91 1.71", "Se 3.27 1.89 -1.57", "Se 1.67 4.85 1.73", "Se 1.65 4.79 -1.65", "W -1.69 -2.89 -0.11", "Se -0.05 -3.80 1.62", "Se 0.02 -3.82 -1.69", "W 1.70 -2.96 0.03", "Se 3.35 -3.85 1.71", "W -3.35 -0.02 -0.11", "Se -1.57 -0.90 1.45", "Se -1.80 -1.04 -1.83"], "landing_from_below": ["Pd 0.53 0.31 -0.21", "W 3.38 -0.07 -0.08", "Se 4.97 -0.96 1.65", "Se 5.03 -0.98 -1.72", "Se -3.30 1.93 1.69", "Se -3.32 1.86 -1.62", "Se 1.66 -0.99 1.54", "Se 1.80 -1.07 -1.77", "W -1.72 2.95 -0.03", "Se -0.02 1.93 1.54", "Se -0.03 2.09 -1.77", "Se -1.66 4.82 -1.70", "W 1.63 2.96 -0.08", "Se 3.27 1.89 1.57", "Se 3.31 1.91 -1.71", "Se 1.65 4.79 1.65", "Se 1.67 4.85 -1.72", "W -1.69 -2.89 0.11", "Se 0.02 -3.82 1.69", "Se -0.05 -3.80 -1.62", "W 1.70 -2.96 -0.03", "Se 3.34 -3.82 1.67", "W -3.35 -0.02 0.11", "Se -1.80 -1.04 1.83", "Se -1.57 -0.90 -1.45"], "top_of_the_path": ["Pd 0.55 0.32 0.00", "W 3.38 -0.07 0.00", "Se 5.01 -0.97 1.69", "Se 5.01 -0.97 -1.69", "Se -3.31 1.89 1.66", "Se -3.31 1.89 -1.66", "Se 1.73 -1.03 1.66", "Se 1.73 -1.03 -1.66", "W -1.71 2.95 0.00", "Se -0.02 2.01 1.66", "Se -0.02 2.01 -1.66", "Se -1.65 4.81 -1.69", "W 1.63 2.97 0.00", "Se 3.29 1.90 1.64", "Se 3.29 1.90 -1.64", "Se 1.66 4.82 1.69", "Se 1.66 4.82 -1.69", "W -1.69 -2.88 0.00", "Se -0.01 -3.81 1.66", "Se -0.01 -3.81 -1.66", "W 1.69 -2.96 0.00", "Se 3.34 -3.84 1.69", "W -3.34 -0.02 0.00", "Se -1.69 -0.98 1.65", "Se -1.69 -0.98 -1.65"]}, "run_times": ["relaxation with r²SCAN+rVV10 in our DFT code (3 atoms): 8 s on 8 vCPUs (AMD EPYC).", "starting structures, relaxed by the learned potential PET-MAD-S 1.6 (80 atoms): 45 s on 4 vCPUs (AMD EPYC).", "r²SCAN+rVV10 relaxations in our DFT code, with searches for lower electronic states, 28 runs (80 to 81 atoms): 159 to 2,770 s each on 16 vCPUs (AMD EPYC, Intel Xeon).", "a search for resting places and paths, by the learned potential PET-MAD-S 1.6 (81 atoms): 377 s on 8 vCPUs (AMD EPYC).", "r²SCAN+rVV10 climbing elastic band in our DFT code, with a search for lower electronic states at its top, 2 runs (81 atoms): 873 to 2,526 s each on 16 vCPUs (AMD EPYC, Intel Xeon).", "single points in our DFT code, with searches for lower electronic states, by r²SCAN+rVV10, rev-vdW-DF2, RPBE, 5 runs (1 to 81 atoms): 143 to 2,034 s each on 16 vCPUs (AMD EPYC, Intel Xeon).", "HSE06+rVV10 single point in our DFT code, started from r²SCAN+rVV10's, with searches for lower electronic states, 5 runs (1 to 81 atoms): 25 to 81 s each on one H200.", "single points in our DFT code, with searches for lower electronic states, by r²SCAN+rVV10 (80 atoms): 783 s on 16 vCPUs (AMD EPYC).", "r²SCAN+rVV10 relaxation of the solid metal in our DFT code (1 atoms): 8 s on 8 vCPUs (AMD EPYC)."]}